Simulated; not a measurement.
{"formula": "NaSrZnF6", "space_group": "P312", "property": "band gap", "method": {"name": "HSE06, without phonons or spin–orbit coupling", "program": "The DFT code, with its own PAW data", "known_error": "We have no test on such magnets, and in our tests on 44 magnetic insulators of 3d metals HSE06 missed the measured gap by 0.7 eV on average."}, "notes": ["The remaining notes are on the crystal's structure and ground state.", "Without a U, r²SCAN can turn an insulating oxide or halide with moments into a metal.", "r²SCAN can give a metal moments that are too large, or that the real one lacks, and can choose the wrong order."], "caution": "The crystal's structure or ground state is in some doubt; see the notes after the results.", "values": {"band_gap_eV": 0.89, "gap_type": null, "least_direct_gap_eV": null, "sizes_of_the_largest_moments_within_atomic_spheres_μB": {"Zn": 0.31, "F": 0.12}}, "structure": {"cell": {"a": 5.473, "c": 5.096}, "sites": [["Na", "1a", 0, 0, 0], ["Sr", "1d", "1/3", "2/3", 0.5], ["Zn", "1e", "2/3", "1/3", 0], ["F", "6l", 0.3743, 0.0438, 0.7827]], "relaxed_in": "r²SCAN", "starting_structure": "a calculated one from the Alexandria database"}, "ground_state": {"method": "r²SCAN", "program": "dft", "energy_above_hull_meV_per_atom": 64, "band_gap_eV": 0.0, "magnetic_order": "ferromagnetic"}, "notes_on_the_results": {"notes": ["By itself the majority spin has a gap of 8.95 eV, and the minority spin one of 0.89.", "The band edges were sought over the whole zone, but the least direct gap wasn't.", "HSE06's state is the lowest that the DFT code found in a search among other orbitals, spin states and valences, in the ground state's cell and magnetic order.", "It lies 27 meV per atom below the state that HSE06 reaches without a search, which has no gap.", "Its orbitals appear to be complex ones, which carry currents even without spin–orbit coupling, since the DFT code gave up the symmetry between k and −k for them.", "Exact exchange can favour those in a structure that is held symmetric, whereas a distortion might favour real orbitals, with another gap.", "The search can miss a lower state, and doesn't try orders of the charges or orbitals that need a larger cell.", "The gap is from a k-mesh of 150 points, and changes by under 1% on one of 392.", "The structure was relaxed as a metal's, since r²SCAN leaves it no gap.", "The remaining notes are on the crystal's structure and ground state.", "The Zn ions lie on a symmetry axis and, by a rough count from the net moment, may have their d level partly filled. Uniform strains that split it led to no clearly lower state, but no run started from a Jahn–Teller distortion that alternates from ion to ion. So r²SCAN could have missed a gap that needs such a distortion, or an order of the orbitals or charges."]}, "run_times": {"this_property": ["HSE06 single point (9 atoms, 150 k-points, spin-polarised): 59 s on 16 vCPUs (Intel Xeon).", "HSE06 search for a lower state of the electrons (9 atoms, 150 k-points, spin-polarised): 10 min on 16 vCPUs (Intel Xeon).", "HSE06 single point with a search for the band edges (9 atoms, 150 k-points, spin-polarised): 4.5 min on 16 vCPUs (Intel Xeon).", "HSE06 single point with a search for the band edges, on a denser k-mesh (9 atoms, 392 k-points, spin-polarised): 8.1 min on 16 vCPUs (Intel Xeon).", "Together these used 6.3 vCPU-hours."]}}